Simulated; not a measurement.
{"formula": "CdZn2Te3", "space_group": "Cc", "property": "point defect", "of": {"defect": "Zn vacancy", "site": ["Zn", "4a", 0.0008, 0.2542, 0.5026]}, "method": {"name": "HSE06 supercell at one k-point, with the atoms held where r²SCAN+rVV10 left them after a search in PBEsol, and corrected for its size", "program": "VASP 6.6.1, with our DFT code for the band gap and the permittivities, and pydefect 0.10.1 for the correction"}, "notes": ["Charges from +4 to −2 were calculated, in a supercell of 48 atoms whose images lie 11.6 Å apart. There, at one mean-value k-point, away from Γ, VASP relaxed 28 defect structures with PBEsol, and then, with r²SCAN+rVV10, the best at each charge that the defect held. A relaxation stops, often at its first step in the second functional, once it is predicted to gain under 4 meV more in the first or 8 meV in the second, and that gain is counted. One that runs out of steps may have up to 50 meV left. The size correction (after Kumagai and Oba) uses a static permittivity of 10.4 to 10.5 by axis. Of two sites it is on the one that is lowest at a charge of −2, by 0.03 eV in PBEsol. Its other charges were started only there, and on another site its levels may differ.", "At a charge of 0 or above, the vacancy's holes can bond the anions around it in many ways. So further starting structures brought those anions together, or moved one towards the empty site. The most promising new structures, if any, were also relaxed in r²SCAN+rVV10, and count where it finds them clearly lower. A still lower one isn't ruled out.", "Only the nearest neighbours are listed, so longer bonds may be left out.", "The remaining notes are on the crystal's structure and ground state.", "The gap in r²SCAN+rVV10 is typically 20 to 30% too narrow, by our tests.", "With spin–orbit coupling a gap in r²SCAN+rVV10 is usually too narrow, so it needn't be nearer the real one than the gap without."], "structure": {"cell": {"a": 7.614, "b": 13.23, "c": 7.596, "beta": 109.18}, "sites": [["Cd", "4a", 0, 0.086, 0], ["Zn", "4a", 0.0006, 0.4169, 0.0019], ["Zn", "4a", 0.0008, 0.2542, 0.5026], ["Te", "4a", 0.1092, 0.4183, 0.3699], ["Te", "4a", 0.133, 0.2598, 0.8716], ["Te", "4a", 0.1357, 0.0927, 0.3904]], "relaxed_in": "r²SCAN+rVV10", "starting_structure": "a calculated one from the Alexandria database"}, "values": {"host_band_gap_eV": 2.01, "stable_charges": [0, -2], "transition_levels": [{"charges": "0/-2", "above_valence_band_eV": 0.45, "below_conduction_band_eV": 1.56}]}, "ground_state": {"method": "r²SCAN+rVV10", "program": "our DFT code", "energy_above_hull_meV_per_atom": 5, "magnetic_order": "none"}, "notes_on_the_results": {"notes": ["VASP then ran HSE06 on three of the defect's structures and on the perfect cell, with the atoms held. Those are the states that were stable in r²SCAN or might become so, and the hybrid hasn't tested any other charge. The valence-band top is the perfect cell's highest level, moved by r²SCAN's step from its k-point to the true top, and the gap of 2.0 eV is HSE06's by our DFT code. These values leave out spin–orbit coupling, which narrows the ground state's gap by 0.27 eV.", "As the Fermi level rises through the gap, the defect's charge goes from 0 to −2. (0/−2) lies 0.45 eV above the valence-band top and 1.56 eV below the conduction-band bottom. It takes more than one electron at once (negative U), and there the charge −1 lies 0.23 eV higher by a hydrogen-like estimate. No positive state was found to be stable in the gap (though the crossing (+2/0) lies only 0.05 eV inside the valence band).", "Counting from the valence-band top, the study from r²SCAN+rVV10's energies, in the same gap, has (0/−2) at 0.38 eV.", "At a charge of −2, its 4 nearest Te (at first 2.64 Å away) move about 0.2 Å inwards. At a charge of 0, one Te atom nearby moves 1.1 Å towards the site, and then has 2 Cd at 2.86 Å and 1 Te at 2.92 Å."], "on_the_method": {"known_error": "This sort of defect wasn't checked systematically, but donors' levels deeper than 0.1 eV were 0.3 eV from measured ones on average, and anion vacancies' 0.5 eV."}}, "run_times": {"this_property": ["Our DFT code, r²SCAN single point, 2 runs (12 atoms): 14 s (3×3×3 k-mesh) and 1.9 min (5×5×5 k-mesh) on 4 vCPUs.", "Our DFT code, r²SCAN single point with band energies (12 atoms, 3×3×3 k-mesh, bands at 72 k-points): 14 s on 16 vCPUs (AMD EPYC).", "Our DFT code, r²SCAN single point with band energies (12 atoms, 3×3×3 k-mesh, bands at 5 k-points): 17 s on 4 vCPUs (Intel Xeon Platinum 8488C).", "Our DFT code, HSE06 single point (12 atoms, 3×3×3 k-mesh): 80 s on 16 vCPUs (Intel Xeon).", "Our DFT code, r²SCAN single point with band energies (12 atoms, 4×4×4 k-mesh, bands at 4 k-points): 27 s on 4 vCPUs (Intel Xeon Platinum 8488C).", "Our DFT code, r²SCAN DFPT Γ-point phonons, permittivity and Born charges with their ground state (12 atoms, 36 k-points, 135-point k-mesh for the density and further k-points of its own for the field's response): 2.5 min on 16 vCPUs (AMD EPYC).", "pydefect, finite-size charge corrections, 22 runs: 2 to 3 s each on 4 vCPUs (AMD EPYC), summing to 48 s.", "Its runs, timed or not, include those on the perfect crystal, and the semilocal search for the defect's structures."]}}